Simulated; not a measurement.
{"material": "amorphous Si₅₃Y₂₄Zr₂₃ oxynitride with 30% N", "nominal_atomic_percent": {"N": 18.61, "O": 43.43, "Si": 20.12, "Y": 9.11, "Zr": 8.73}, "how_its_cells_were_made": "The learned potential PET-MAD-S 1.6 cooled 6 melts of about 101 atoms (starting temperature 3900 to 4400 K) at 85 to 96 K/ps, with its pressure corrected to DFT's, to 45% of their starting temperature, and then to 300 K in a few ps. VASP, in r²SCAN+rVV10 without spin, then relaxed each glass's atoms and volume at 0 K. Springs kept the hot anions from pairing. So fast a quench leaves more disorder than a real glass has, and the composition may really crystallise or unmix.", "cells": 6, "density": {"method": "The volume that VASP's r²SCAN+rVV10 gave after the learned potential's quench.", "known_error": "It was 4% from the measured density (root mean square) in 45 oxide glasses and dense films.", "g_per_cm3": 4.05}, "thermal_conductivity": {"method": "Calculated by the harmonic theory of Allen and Feldman, in r²SCAN+rVV10 without spin, by our plane-wave PAW DFT code. That relaxed each cell's atoms again at its volume, to 0.003 eV/Å, and found its force constants by perturbation theory, at 500 eV and Γ. They were interpolated to 4×4×4 wavevectors, with the long-ranged forces of the Born charges. A mode's diffusivity sums its couplings to the others by the heat flux, and we gave that sum's delta function a Gaussian's standard deviation of 1.3 to 1.4 meV, which is four spacings of the lower half of the modes. The modes have Bose–Einstein statistics, and the structure is frozen at every temperature. Anharmonicity, the long free paths of sound waves, any electrons' heat and a film's interfaces are left out.", "known_error": "It usually reads low, and it failed its check on films. For about 55 bulk oxide glasses at room temperature, it gave a median 0.8 of the measured value, and 0.65 to 1.1 for eight in ten. About a quarter of those were measured as diffusivities, which we multiplied by our own heat capacities. For 19 oxide and nitride films the median was 0.8 too, but that range was 0.5 to 1.6, and it predicted the changes between one laboratory's films no better than assuming none. In–Zn and In–Ga–Zn oxides read 0.45 to 0.75, and no oxide of Hf or Zr could be checked. Other temperatures are nearly unchecked, and the cold values can be much lower still, as Si₃N₄'s was at 100 K.", "numerical_tests": "In tests on three to fourteen oxide cells each, other k-points, a higher cutoff or HSE06 moved the value at 300 K by under 2%. Twice the atoms moved Al₂O₃'s by 2%, and SiO₂'s by −1 ± 8%. VASP's force constants, with our own sum, agreed within 3% in two cells.", "at_300_k_w_per_m_k": 0.809, "its_standard_error_over_the_cells": 0.02, "by_cell_at_300_k_w_per_m_k": {"1": 0.759, "2": 0.883, "3": 0.776, "4": 0.801, "5": 0.824, "6": 0.811}, "thermal_diffusivity_at_300_k_mm2_per_s": 0.377, "by_temperature_w_per_m_k": {"100 K": 0.404, "150 K": 0.56, "200 K": 0.671, "250 K": 0.75, "300 K": 0.809, "400 K": 0.887, "500 K": 0.935, "600 K": 0.964}}, "minimum_thermal_conductivity": {"method": "Cahill and Pohl's formula, for comparison, with the speeds of sound from Voigt's averages of VASP's r²SCAN+rVV10 elastic constants. For those a learned potential proposed how the ions follow a strain.", "known_error": "For about 75 oxides and nitrides, the value at 300 K was a median 1.0 times the measured one, and 0.7 to 1.6 for eight in ten. Such cells' Young's moduli average about a fifth under the measured ones, so the speeds are probably a tenth low.", "longitudinal_and_transverse_speeds_km_per_s": [6.14, 3.39], "at_300_k_w_per_m_k": 1.1, "at_high_temperature_w_per_m_k": 1.3}, "thermodynamics": {"method": "Our harmonic sums over the same r²SCAN+rVV10 modes of our DFT code, at constant volume.", "known_error": "They weren't checked against measurements. They leave out anharmonicity, expansion, the glass transition and the configurational entropy.", "heat_capacity_j_per_g_k": {"100 K": 0.196, "150 K": 0.308, "200 K": 0.399, "250 K": 0.472, "300 K": 0.53, "400 K": 0.612, "500 K": 0.665, "600 K": 0.699}, "vibrational_entropy_at_300_k_j_per_k_and_mole_of_atoms": 16.0, "zero_point_energy_mev_per_atom": 87.7}, "vibrations": {"method": "Our sums over the same harmonic r²SCAN+rVV10 modes and Allen–Feldman diffusivities of our DFT code, with the cells pooled. A participation ratio is 1 where all atoms share a mode's energy equally.", "known_error": "They weren't checked against measurements. In four cells of various glasses, VASP's wavenumbers agreed within about 5 cm⁻¹ (root mean square). So small a cell describes the lowest band poorly, and overstates a localised mode's participation ratio.", "columns": ["per cent of the modes", "their mean diffusivity in mm²/s", "per cent of the conductivity at 300 K", "their mean participation ratio at Γ", "per cent of the infrared intensity at Γ, by the Born charges of every cell"], "by_wavenumber_per_cm": {"0 to 100": [5.6, 0.791, 17.4, 0.22, 0.7], "100 to 200": [15.4, 0.499, 29.5, 0.3, 3.7], "200 to 300": [14.7, 0.372, 19.5, 0.41, 8.1], "300 to 400": [13.2, 0.307, 12.9, 0.42, 9.4], "400 to 500": [11.9, 0.286, 9.4, 0.38, 11.6], "500 to 600": [9.3, 0.253, 5.5, 0.33, 9.3], "600 to 700": [5.6, 0.185, 2.0, 0.22, 6.6], "700 to 800": [5.2, 0.124, 1.0, 0.17, 8.3], "800 to 900": [6.2, 0.142, 1.0, 0.15, 15.6], "900 to 1000": [6.9, 0.204, 1.3, 0.17, 15.2], "1000 to 1100": [4.6, 0.215, 0.7, 0.11, 8.7], "1100 to 1200": [1.2, 0.095, 0.1, 0.03, 2.4], "1200 to 1300": [0.2, 0.031, 0.0, 0.02, 0.4]}}, "dielectric_response": {"method": "Perturbation theory in r²SCAN+rVV10 by our DFT code, on a shifted 2×2×2 mesh, with the ions' part from the harmonic modes at Γ. One soft mode can dominate that part in a cell, so these are medians over every cell.", "known_error": "These weren't themselves checked against measurements. In 356 oxide cells both constants were a median 2% above those of a method in VASP, whose static constant erred by about 25% against measured oxides. That one was 1.6 to 1.8 times too high for five of nine films with much La or Zr, and only 0.4 to 0.6 of the four highest measured constants, those of Nb₂O₅, SrTa₂O₆, LaLuO₃ and a bismuth borate.", "electronic_dielectric_constant": 3.86, "static_dielectric_constant": 13.1, "mean_born_charges_e": {"N": -2.54, "O": -2.15, "Si": 3.26, "Y": 3.81, "Zr": 4.6}}, "run_times": ["r²SCAN+rVV10 relaxation, perturbation theory with a field and Allen–Feldman sums in our DFT code, 6 runs (100 to 103 atoms): 410 to 561 s each on 16 vCPUs (AMD EPYC)."]}